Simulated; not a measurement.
{"fragment": "CH2OH", "formula": "CH3O", "covered_by": "(MeCp)*, 3 in the cell, or 1.6 a nm²", "abbreviations": {"MeCp": "methylcyclopentadienyl, C6H7"}, "face": "Ir(211)", "about": "Part of a network of reactions for the thermal atomic layer deposition of Ir on itself. The slab was cut from the crystal at rev-vdW-DF2's lattice (a = 3.859 Å), and is 8.5 Å thick, with its lowest 50% of atoms held. It has (111) terraces three atoms wide, between (100) steps. In rev-vdW-DF2's tests of this slab with Cl, CO and an adatom, a finer k-mesh than the energies' moved an energy of adsorption by up to 0.008 eV (0.4%), a wider cell (where the site was the same) by 0.009 eV (0.5%), and more held layers by 0.02 eV (1.2%), where the percentages are of those energies' mean size.", "method": "Plane-wave PAW DFT in our DFT code. rev-vdW-DF2 made the structures and vibrations, from starts that learned potentials proposed, and r²SCAN+rVV10, optB88-vdW and RPBE are single points on those structures. optB88-vdW is close kin to rev-vdW-DF2, so their agreement shows little. RPBE has no dispersion, so it binds large fragments too weakly, to the slab and to each other. A star marks what is adsorbed. Energies are electronic, with no zero-point energy unless they say so. PET-MAD ran with D3 dispersion. The slab is Ir120, with its lowest 60 atoms held, in a cell of 1.82 nm² by 25 Å, with a dipole correction. Its k-mesh is 2×2 shifted for structures and 2×2 shifted for energies, which are extrapolated from a Gaussian smearing of 0.2 eV. Each energy had a search for lower electronic states. rev-vdW-DF2's also tested for a magnet, and the other methods have spin only where it found one. In a bond or a structure the slab's atoms are marked (s) and the layer's (l), and z is from the slab's highest atom under the layer alone. Atoms count as bonded within 1.22 times the sum of their covalent radii plus 0.1 Å, and hollows of different stacking aren't told apart. Wavenumbers are with the slab held still, so by the reduced mass the stretch of a bond to one of its atoms is too low, by up to about half where that atom is much the lighter. The layer is held still too, so the stretch of a heavy atom's bond to one of its light atoms can be several times too low. The layer's copies are spectators, and whatever the equation names is added to them. Every structure has that same count, which stay whole on the slab but are arranged anew, and its energy is taken against the layer alone, as its own search arranged it, which needn't be the lowest way. What is added can squeeze the spectators into the rest of a small cell, which can cost more than on a wide face at this coverage. Only a metal atom that is added, bare or in a complex, may bond to spectators, and not if one of its ligands is their like. Any other bond to one counts as another species, and so as another step. Whether such a layer would form, or last at a process's temperature, isn't tested here.", "the_layer_alone_in_rev-vdW-DF2": {"copies_by_their_bonds": {"C to 1 Ir (×5)": 2, "C to 1 Ir (×4)": 1}}, "known_errors": ["Against 9 binding energies of H, O and small molecules on Ru, Rh and Ir, derived from measurements, the mean absolute error was 0.33 eV (29% of the mean size) in rev-vdW-DF2, 0.49 (43%) in r²SCAN+rVV10, 0.33 (29%) in optB88-vdW and 0.29 (25%) in RPBE. In rev-vdW-DF2, all of them were too strong. RPBE's error is mostly that of NH₃ and two alkanes, which it binds too weakly or not at all. In rev-vdW-DF2, 7 differences between them of over 0.2 eV (0.61 on average) were 25% off, and 100% had the right sign. So rev-vdW-DF2 missed our pass mark (0.2 eV and 25%, with differences under 50% off and 85% right in sign). Trends between faces are barely tested. No measured case had a halogen, a precursor or a large ligand, or was on Mo or a compound.", "That check is of clean faces. Among spectators only two values were checked, water's binding among O on Ru and CO's barrier to burning among O on Rh (with 0.44 of a layer, against the measured 0.5), and the mean absolute error was 0.18 eV (20% of the mean size) in rev-vdW-DF2, 0.33 (37%) in r²SCAN+rVV10, 0.18 (21%) in optB88-vdW and 0.27 (30%) in RPBE. These are too few for a pass.", "A lower arrangement may exist. A fragment that is no step's reactant has seldom had such a start.", "Of 161 random states and tops on covered faces, a search twice as long from another seed found one lower by over 0.1 eV for 29 (18%), by 1.12 eV at most, and only a higher one for 25. It found one for 1 of the 2 that had none.", "In 14 random cases with no spin in the narrower cells, VASP's r²SCAN+rVV10 gave the saddles' heights over their two ends within 0.008 eV of this program's on average (1.0% of their mean size), and 0.04 eV at worst."], "search": "The learned potential PET-MAD relaxed 66 starts, and then 32 changes to the lowest. Some were set aside, as it bonded to a spectator (5 starts); a spectator broke up (2 starts). Another learned potential relaxed the lowest again. DFT relaxed 4 of the proposed structures.", "reaction": "CH4(g) + H2O(g) → CH2OH* + 1.5 H2(g)", "its_energy_eV": {"covered": {"rev-vdW-DF2": 0.47, "r²SCAN+rVV10": 0.38, "optB88-vdW": 0.47, "RPBE": 1.18, "range": "0.80 eV, 128% of their mean size (0.09 eV without RPBE)", "signs": "agree"}, "clean": {"rev-vdW-DF2": 0.23, "r²SCAN+rVV10": 0.16, "optB88-vdW": 0.24, "RPBE": 1.02}}, "rise_from_the_clean_face_eV": {"rev-vdW-DF2": 0.24, "r²SCAN+rVV10": 0.22, "optB88-vdW": 0.23, "RPBE": 0.16, "range": "0.08 eV, 38% of their mean size (0.02 eV without RPBE)", "signs": "agree"}, "in_rev-vdW-DF2": {"bonded": "C to 1 Ir; O to 1 Ir", "bonded_on_the_clean_face": "C to 1 Ir; O to 1 Ir", "bonds_to_the_slab_Å": {"C1–Ir(s)": [2.06], "O4–Ir(s)": [2.26]}, "own_bonds_Å": {"C1–H2": 1.1, "C1–H3": 1.1, "C1–O4": 1.5, "O4–H5": 0.98}, "bader_charge_e": -0.16, "bader_charges_e": {"C1": 0.22, "H2": 0.02, "H3": 0.04, "O4": -0.99, "H5": 0.56}, "work_function_eV": {"the_layer_alone": 4.12, "with_it": 3.96}, "wavenumbers_cm-1": "59 141 165 314 534 588 666 761 1047 1153 1276 1387 2937 3010 3566", "to_the_nearest_spectators_Å": ["O4–H(l) 2.65", "H3–H(l) 2.74", "H3–H(l) 4.51"], "structure_Å": "C1 0.00 0.00 1.91; H2 -0.44 -0.70 2.64; H3 1.05 0.20 2.15; O4 -0.67 1.33 2.08; H5 -1.62 1.14 2.19; Ir(s) -0.21 -0.66 -0.03; Ir(s) -0.72 1.99 -0.08; H(l) 0.14 3.77 2.71; H(l) 3.08 2.04 2.02; H(l) 5.18 -1.61 2.11"}, "notes": ["Some of the clean face's values are from a cell of another width."], "doubts": ["Some of these results are doubtful; see the notes after them."], "notes_on_the_results": {"doubts": ["In rev-vdW-DF2 1 of 4 starts of CH2OH* on the clean face didn't stay as they were. The lowest of those became CHOH* + H*, 0.53 eV below the given state, which may be short-lived."]}, "run_times": ["a search for a fragment's layers with the learned potential PET-MAD (224 atoms): 5,634 s on 16 vCPUs (AMD EPYC).", "anneals by molecular dynamics, and relaxations with a learned potential, and not DFT (159 atoms): 67 s on one shared H100.", "relaxations with a learned potential, and not DFT, 2 runs (159 to 164 atoms): 1 to 2 s each on one shared H100.", "rev-vdW-DF2 relaxation of a slab in our DFT code, 8 runs (159 to 164 atoms): 303 to 920 s each on 16 vCPUs (AMD EPYC, Intel Xeon).", "rev-vdW-DF2 single point on a slab in our DFT code, with a search for lower electronic states, 4 runs (159 to 164 atoms): 77 to 537 s each on 16 vCPUs (AMD EPYC).", "a search for a fragment's poses with the learned potential PET-MAD (125 atoms): 236 s on 16 vCPUs (AMD EPYC).", "a search for a fragment's poses among spectators with the learned potential PET-MAD (164 atoms): 801 s on 16 vCPUs (Intel Xeon).", "r²SCAN+rVV10 single point on a slab in our DFT code, with a search for lower electronic states, 2 runs (159 to 164 atoms): 339 to 465 s each on 16 vCPUs (AMD EPYC, Intel Xeon).", "optB88-vdW single point on a slab in our DFT code, with a search for lower electronic states, 2 runs (159 to 164 atoms): 144 to 210 s each on 16 vCPUs (AMD EPYC, Intel Xeon).", "RPBE single point on a slab in our DFT code, with a search for lower electronic states, 2 runs (159 to 164 atoms): 82 to 118 s each on 16 vCPUs (AMD EPYC, Intel Xeon).", "rev-vdW-DF2 force constants of an adsorbate by finite differences in our DFT code (164 atoms): 1,289 s on 16 vCPUs (AMD EPYC)."]}